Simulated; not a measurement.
{"formula": "TiPt3Al", "space_group": "C2/c", "property": "optical response and colour of a metal", "method": {"name": "r²SCAN", "program": "dft", "known_error": "In our tests on 21 metals, its reflectance near 633 nm missed the measured one by 4 percentage points in the median, but by 19 to 28 in copper, TiN and AuAl₂, and in an earlier test by 38 in VN."}, "notes": ["The spectrum is that of independent particles, without local fields or spin–orbit coupling. The free electrons' damping isn't calculated, but taken as 0.1 eV. The transitions between bands are smeared by 0.1 eV, and their lifetimes, which would smooth peaks and dips, are left out.", "A reflectance is a flat surface's at normal incidence, and the colour is that of its mirror reflection in daylight. They and ε are means over polarisations. The film is free-standing and has that mean ε, and the sunlight is AM1.5G. The sphere is far smaller than the wavelength, and a value for a range is a mean over photon energy. The dip is the lowest clear local minimum from 390 to 750 nm, and its place is only rough.", "The lowest plasmon is taken as the first energy at which ε₁ rises through zero with an ε₂ under 2, or under 5 if that zero is sharp. The strongest peak of energy loss can lie far higher. Over 8 eV ε₁ often grazes zero, so the plasmon can be many eV wide, and another zero could have counted. Its energy hasn't been tested against measurement."], "values": {"unscreened_plasma_energy_of_free_electrons_eV": 3.68, "least_unscreened_plasma_energy_over_polarisations_eV": 2.35, "polarisation_of_plasmon_and_onset": "in the direction in which the crystal conducts best", "lowest_plasmon_eV": 13.33, "interband_onset_eV": null, "reflectance_percent": {"450 nm": 50, "550 nm": 51, "633 nm": 57, "650 nm": 57}, "permittivity_at_633_nm": {"ε1": 3.3, "ε2": 27}, "dip_in_reflectance": {"wavelength_nm": 430, "reflectance_percent": 49}, "interband_ε2": {"0.5 eV": 53, "0.75 eV": 37, "1 eV": 31, "1.25 eV": 28, "1.5 eV": 24, "2 eV": 25, "3 eV": 18, "5 eV": 9.5}, "colour_CIELAB": {"L*": 77, "a*": 3, "b*": 2, "C*": 4}, "sunlight_absorbed_by_an_opaque_piece_percent": 44, "daylight_through_a_10_nm_film_percent": 21, "width_of_hyperbolic_range_eV": 0.0, "absorption_of_a_small_sphere_in_water_um2_per_um3": {"400 to 700 nm": 12, "700 to 1350 nm": 4.5}, "mean_interband_ε2_from_800_to_2500_nm": 33}, "structure": {"cell": {"a": 4.6, "b": 14.582, "c": 4.595, "beta": 103.55}, "sites": [["Ti", "4e", 0, 0.1449, 0.25], ["Pt", "4e", 0, 0.56, 0.25], ["Pt", "4e", 0, 0.7505, 0.25], ["Pt", "4e", 0, 0.943, 0.25], ["Al", "4e", 0, 0.3573, 0.25]], "relaxed_in": "r²SCAN", "starting_structure": "a calculated one from the Alexandria database"}, "ground_state": {"method": "r²SCAN", "program": "dft", "energy_above_hull_meV_per_atom": 38, "magnetic_order": "none"}, "notes_on_the_results": {"notes": ["The free electrons' plasma energy is 3.68 eV (5.0 at 36° from a, 3.2 at 50° from c and 2.4 along b). The plasmon is given for light polarised in the direction in which the crystal conducts best. That polarisation's ε₁ first rises through zero at 1.54 eV, but with an ε₂ of 16 that is too damped to count as a plasmon. The lowest zero that is sharp, or has little loss, is the plasmon at 13.33 eV.", "For light polarised in the direction in which the crystal conducts best, the ε₂ of the transitions between bands is already over 1 at 0.3 eV, the lowest energy that is looked at, so no onset is given. A clear window, in which it stays under 1 just above the plasmon, is looked for only where the plasmon lies under 5 eV.", "At 633 nm, by axis, ε is −2.8 + 27i at 30° from c, 2.2 + 22i at 16° from a and 10 + 31i along b. Depending on the polarisation, the reflectance runs from 53 to 60%, a contrast of 7 points.", "The absorption of a small sphere of it in water has no strong, clear peak between 0.5 and 5 eV, but rises to 55 μm² per μm³ by 5 eV. The sphere's plasmon needs ε₁ near −3.5 and a small ε₂.", "From 0.3 eV, the lowest energy that is looked at, to 1.53 eV, ε₁ is negative for one polarisation and positive for another, and that is the widest of several such stretches. But to count as hyperbolic it has to be larger in size than ε₂ in both, and no such range is 0.05 eV wide. Within that stretch it comes nearest at 1.02 eV, where ε is −16 + 32i at 38° from a and 13 + 26i along b."]}, "run_times": {"this_property": ["r²SCAN single point with independent-particle optics (10 atoms, 450 k-points, 156 bands, k·p interpolation between the k-points): 74 s on 16 vCPUs (AMD EPYC)."]}}